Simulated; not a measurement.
{"formula": "Cu2FeSiS4", "space_group": "Pmn2_1", "property": "band gap", "method": {"name": "HSE06, without phonons or spin–orbit coupling", "program": "dft", "known_error": "In our tests on 44 magnetic insulators of 3d metals, HSE06 missed the measured gap, mostly an edge of absorption, by 0.7 eV on average, and was usually too wide."}, "notes": ["Whether the gap is direct is judged in the zone of the magnetic cell, which is twice as large as the crystal's primitive cell and folds its bands.", "HSE06 can open a false gap in a magnetic chalcogenide, pnictide or intermetallic compound of V, Cr, Fe, Co or Ni that is really a metal, or make a real gap far too wide: in one of our tests three times the measured one.", "Excitations within a partly filled d shell can absorb light far below this gap.", "The remaining notes are on the crystal's structure and ground state.", "r²SCAN can choose the wrong magnetic order, or give one to a crystal that really has none."], "structure": {"cell": {"a": 7.388, "b": 6.343, "c": 6.106}, "sites": [["Cu", "4b", 0.2483, 0.1737, 0], ["Fe", "2a", 0, 0.3442, 0.4879], ["Si", "2a", 0, 0.6707, 0.9896], ["S", "2a", 0, 0.3523, 0.8717], ["S", "2a", 0, 0.6789, 0.3422], ["S", "4b", 0.2372, 0.832, 0.8726]], "relaxed_in": "r²SCAN", "starting_structure": "a calculated one from the Materials Project"}, "values": {"band_gap_eV": 2.51, "gap_type": "indirect", "least_direct_gap_eV": 2.61}, "ground_state": {"method": "r²SCAN", "program": "dft", "energy_above_hull_meV_per_atom": 0, "band_gap_eV": 0.9, "magnetic_order": "antiferromagnetic"}, "run_times": {"this_property": ["HSE06 single point with band energies (32 atoms, 16 k-points, bands at 3 k-points, spin-polarised): 9.0 min on 32 vCPUs (AMD EPYC)."]}}